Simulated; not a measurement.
{"formula": "Sr2Cu6Zn3", "space_group": "R-3c", "property": "relaxed structure and formation energy", "method": {"name": "r²SCAN", "program": "dft", "known_error": "On alloys and other crystals with few anions or none in our tests, it missed measured formation enthalpies by 0.05 eV per atom and volumes by 1.5% on average. Its competing phases and elements may have used any of our builds. Put on one zero, their energies agreed within 0.13 meV per atom in nine of ten, but about one magnetic run in fifty ended in another state."}, "notes": ["A learned potential took the relaxation's first steps, and DFT finished it. No distortion of lower symmetry was looked for, except any that an order of spins or orbitals brings, so the crystal may be unstable against one.", "The hull is built from a list of measured and predicted phases of these elements, in the same method. Most of those were relaxed by a learned potential and then loosely by DFT, which in a few left the potential's cell as it was.", "In our tests the cohesive energies of 22 transition metals missed by 0.4 eV per atom on average, and a compound carries its elements' errors in proportion.", "The states at the Fermi level are averaged over about 0.1 eV.", "The formation energy is relative to fcc Sr (ferromagnetic in r²SCAN, unlike the real metal; the moments lower that metal by about 8 meV per Sr atom), fcc Cu and hcp Zn.", "Our list of phases has no other structure of this formula, so none was compared."], "values": {"formation_energy_eV_per_atom": -0.088, "energy_above_hull_meV_per_atom": 59, "cohesive_energy_eV_per_atom": 2.94, "band_gap_eV": 0.0, "states_at_fermi_level_per_eV_per_atom": 0.43, "unenhanced_sommerfeld_coefficient_mJ_per_K2_per_mol_of_atoms": 1.0, "density_g_per_cm3": 6.63, "volume_Å3_per_atom": 17.13, "magnetic_order": "none", "dimensions_of_bonding": 3, "is_polar": false, "nearest_neighbours_Å": {"Cu–Zn": 2.46, "Sr–Cu": 3.06}, "neighbours": {"Sr": "12 Cu at 3.06 to 3.48 Å, 6 Zn (3 at 3.37 and 3 at 3.55 Å) and 1 Sr at 3.83 Å", "Cu": "3 Zn (1 at 2.46, 1 at 2.47 and 1 at 2.63 Å), 4 Cu (1 at 2.71, 2 at 2.74 and 1 at 2.88 Å) and 4 Sr at 3.06 to 3.48 Å", "Zn": "6 Cu (2 at 2.46, 2 at 2.47 and 2 at 2.63 Å), 2 Zn at 2.69 Å and 2 Sr at 3.37 Å"}, "lowest_mixture_of_other_formulas": [{"formula": "SrCu2Zn", "space_group": "R-3m", "share_of_atoms": 0.597, "formation_energy_eV_per_atom": -0.161, "structure_is_from": "OQMD"}, {"formula": "SrCu9Zn4", "space_group": "I4/mcm", "share_of_atoms": 0.364, "formation_energy_eV_per_atom": -0.118, "structure_is_from": "Alexandria"}, {"formula": "SrCu2Zn3", "space_group": "Cmcm", "share_of_atoms": 0.039, "formation_energy_eV_per_atom": -0.209, "structure_is_from": "Alexandria"}], "energy_above_that_mixture_meV_per_atom": 59}, "structure": {"cell": {"a": 7.993, "c": 20.436}, "sites": [["Sr", "12c", 0, 0, 0.0937], ["Cu", "36f", 0.0139, 0.3703, 0.3509], ["Zn", "18e", 0.1945, 0, 0.25]], "relaxed_in": "r²SCAN", "before_relaxation": {"source": "a guess, made by putting other elements into another crystal's structure, and relaxing or resizing it with learned potentials", "space_group": "R-3c", "cell": {"a": 7.959, "c": 20.645}, "sites": [["Sr", "12c", 0, 0, 0.0928], ["Cu", "36f", 0.0176, 0.37, 0.3506], ["Zn", "18e", 0.1934, 0, 0.25]]}}, "notes_on_the_results": {"notes": ["The relaxed crystal is itself among the listed phases, one built by analogy with a form of Sr₂Au₆Zn₃.", "No lower state came from starting with parallel spins."]}, "run_times": {"relaxation_and_ground_state": ["The learned potential PET-MAD, first guess at the structure, which DFT may not use (22 atoms): 13 s on 4 vCPUs (Intel Xeon).", "r²SCAN single point, 2 runs (22 atoms): 39 s (108 k-points, light settings) and 44 s (3×3×3 k-mesh, spin-polarised) on 4 vCPUs (Intel Xeon).", "r²SCAN single point, 3 runs (22 atoms): from 10 s (108 k-points, spin-polarised, light settings) to 16 s (320 k-points) on 16 vCPUs (Intel Xeon), summing to 39 s.", "r²SCAN relaxation (22 atoms, 5×5×5 k-mesh, 5 steps): 12 s on 16 vCPUs (Intel Xeon).", "r²SCAN single point with band energies (22 atoms, 5×5×5 k-mesh, bands at 90 k-points): 35 s on 16 vCPUs (Intel Xeon).", "Together these used 29 vCPU-minutes."]}}